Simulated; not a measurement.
{"formula": "Cs2CaCdP2", "space_group": "P-4m2", "property": "Bader charges", "method": {"name": "r²SCAN+rVV10, with Bader's analysis of the density", "program": "our DFT code", "known_error": "In our tests on over 100 crystals, our DFT code's and VASP's mean charges of an element differed by 0.01 e in the median, and by about 0.3 e at most, in perchlorates, where our DFT code's match a calculation with all the electrons."}, "notes": ["A Bader charge is not an oxidation state: in a salt it's usually smaller, and in an alloy it also counts how the atoms share the space.", "Our own script averages the atoms' charges, and gives any maximum of the density on a bond between two like atoms of a non-metal or metalloid to those atoms.", "The remaining notes are on the crystal's structure and ground state.", "The gap in r²SCAN+rVV10 is typically 20 to 30% too narrow, by our tests."], "structure": {"cell": {"a": 4.729, "c": 8.316}, "sites": [["Cs", "2g", 0, 0.5, 0.3638], ["Ca", "1a", 0, 0, 0], ["Cd", "1b", 0.5, 0.5, 0], ["P", "2g", 0, 0.5, 0.8195]], "relaxed_in": "r²SCAN+rVV10", "starting_structure": "a calculated one from the Open Quantum Materials Database"}, "values": {"mean_charges_e": {"Cs": 0.7, "Ca": 1.38, "Cd": 0.35, "P": -1.56}, "mean_basin_volumes_Å3": {"Cs": 38.0, "Ca": 14.0, "Cd": 23.0, "P": 36.5}}, "ground_state": {"method": "r²SCAN+rVV10", "program": "our DFT code", "energy_above_hull_meV_per_atom": 0, "magnetic_order": "none"}, "run_times": {"this_property": ["Our DFT code, r²SCAN+rVV10 single point with Bader charges (6 atoms, 192 k-points): 20 s on 4 vCPUs (Intel Xeon)."]}}